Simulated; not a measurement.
{"formula": "Rb4Mo5O15(SeO3)2·2H2O", "space_group": "C2", "property": "Bader charges", "method": {"name": "r²SCAN, with Bader's analysis of the density", "program": "our DFT code", "known_error": "In our tests on over 100 crystals, our DFT code's and VASP's mean charges of an element differed by 0.01 e in the median, and by about 0.3 e at most, in perchlorates, where our DFT code's match a calculation with all the electrons."}, "notes": ["Sites are numbered by element in the order of the structure's list, and are given only where an element's atoms differ by 0.05 e or more.", "A Bader charge is not an oxidation state: in a salt it's usually smaller, and in an alloy it also counts how the atoms share the space.", "Our own script averages the atoms' charges, and gives any maximum of the density on a bond between two like atoms of a non-metal or metalloid to those atoms.", "The remaining notes are on the crystal's structure and ground state.", "In a wide-gap oxide of Ti, V, Nb, Ta, Mo or W, the gap in r²SCAN is typically 0 to 15% below the measured edge of absorption, by our tests."], "structure": {"cell": {"a": 19.811, "b": 10.281, "c": 12.183, "beta": 108.85}, "sites": [["Rb", "4c", 0.0123, 0, 0.2465], ["Rb", "4c", 0.1734, 0.8053, 0.7696], ["Rb", "4c", 0.1805, 0.2109, 0.9186], ["Rb", "4c", 0.1881, 0.761, 0.4149], ["Mo", "2a", 0, 0.3381, 0], ["Mo", "2b", 0, 0.6374, 0.5], ["Mo", "4c", 0.0986, 0.8454, 0.0408], ["Mo", "4c", 0.0991, 0.127, 0.5609], ["Mo", "4c", 0.1444, 0.4432, 0.629], ["Mo", "4c", 0.1464, 0.5338, 0.1071], ["H", "4c", 0.1903, 0.2035, 0.2253], ["H", "4c", 0.1638, 0.2747, 0.3754], ["H", "4c", 0.193, 0.0675, 0.1739], ["H", "4c", 0.1975, 0.395, 0.3369], ["Se", "4c", 0.0074, 0.6193, 0.83], ["Se", "4c", 0.0196, 0.3575, 0.3377], ["O", "2a", 0, 0.894, 0], ["O", "2b", 0, 0.0853, 0.5], ["O", "4c", 0.0339, 0.2355, 0.9197], ["O", "4c", 0.0419, 0.7406, 0.4315], ["O", "4c", 0.0552, 0.311, 0.6296], ["O", "4c", 0.056, 0.5109, 0.9321], ["O", "4c", 0.0568, 0.7542, 0.8582], ["O", "4c", 0.0594, 0.4659, 0.446], ["O", "4c", 0.0596, 0.6658, 0.1158], ["O", "4c", 0.0711, 0.2254, 0.3797], ["O", "4c", 0.0765, 0.5801, 0.633], ["O", "4c", 0.081, 0.4002, 0.1216], ["O", "4c", 0.1167, 0.064, 0.6991], ["O", "4c", 0.1297, 0.9056, 0.1805], ["O", "4c", 0.1303, 0.9549, 0.9637], ["O", "4c", 0.1363, 0.0136, 0.4954], ["O", "4c", 0.1635, 0.7028, 0.0531], ["O", "4c", 0.1651, 0.268, 0.588], ["O", "4c", 0.1862, 0.4382, 0.7752], ["O", "4c", 0.1969, 0.159, 0.1587], ["O", "4c", 0.1902, 0.5487, 0.254], ["O", "4c", 0.2017, 0.5269, 0.5757], ["O", "4c", 0.2048, 0.4467, 0.0581], ["O", "4c", 0.2061, 0.3038, 0.3581]], "relaxed_in": "r²SCAN", "starting_structure": "a measured one from the Crystallography Open Database"}, "values": {"mean_charges_e": {"Rb": 0.91, "Mo": 2.78, "H": 0.61, "Se": 2.1, "O": -1.05}, "charges_of_unlike_sites_e": {"O1": -1.11, "O2": -1.11, "O3": -0.92, "O4": -0.93, "O5": -1.2, "O6": -1.18, "O7": -1.17, "O8": -1.19, "O9": -1.2, "O10": -1.17, "O11": -1.12, "O12": -1.09, "O13": -0.96, "O14": -0.94, "O15": -0.89, "O16": -0.88, "O17": -1.09, "O18": -1.09, "O19": -0.87, "O20": -1.24, "O21": -0.94, "O22": -0.89, "O23": -0.91, "O24": -1.24}, "mean_basin_volumes_Å3": {"Rb": 27.0, "Mo": 9.4, "H": 2.1, "Se": 14.8, "O": 16.7}}, "ground_state": {"method": "r²SCAN", "program": "our DFT code", "energy_above_hull_meV_per_atom": 1, "magnetic_order": "none"}, "run_times": {"this_property": ["Our DFT code, r²SCAN single point with Bader charges (76 atoms, 36 k-points): 1.9 min on 16 vCPUs (Intel Xeon)."]}}